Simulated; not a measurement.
{"formula": "CsBaErO3", "space_group": "Cmcm", "property": "band gap", "method": {"name": "HSE06, without phonons or spin–orbit coupling", "program": "our DFT code", "known_error": "In our tests on crystals other than halides to which it gave 4 to 6 eV, HSE06 missed 14 measured band gaps by 0.4 eV on average, nearly always too narrow, and 28 edges of absorption by as much, either way."}, "notes": ["Real 4f levels can lie within the gap, and absorb light below it.", "Coordinates of k are in the reciprocal axes of the conventional cell.", "The remaining notes are on the crystal's structure and ground state.", "Er is calculated as trivalent, with its 4f electrons held in the core, so their moment and levels are left out. Its PAW file is pslibrary's, regenerated with an added f projector that was set by agreement with VASP."], "structure": {"cell": {"a": 6.441, "b": 12.931, "c": 6.24}, "sites": [["Cs", "4c", 0, 0.2482, 0.25], ["Ba", "4c", 0, 0.5857, 0.25], ["Er", "4c", 0, 0.944, 0.25], ["O", "4c", 0, 0.7825, 0.25], ["O", "8e", 0.2221, 0, 0]], "relaxed_in": "r²SCAN", "starting_structure": "a calculated one from the Alexandria database"}, "values": {"band_gap_eV": 4.39, "gap_type": "direct", "valence_top_at": "Γ", "conduction_bottom_at": "Γ", "least_direct_gap_eV": 4.39}, "ground_state": {"method": "r²SCAN", "program": "our DFT code", "energy_above_hull_meV_per_atom": 0, "band_gap_eV": 3.62, "magnetic_order_without_4f_moments": "none"}, "notes_on_the_results": {"notes": ["The valence bands are as high at the zone-boundary point k = (0, 1, 0), to within 0.01 eV."]}, "run_times": {"this_property": ["Our DFT code, HSE06 single point with band energies (12 atoms, 3×3×3 k-mesh, bands at 5 k-points): 78 s on 16 vCPUs (Intel Xeon)."]}}